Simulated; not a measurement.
{"property": "adsorption energy", "adsorbate": "WCl6", "adsorbate_name": "tungsten hexachloride", "adsorbate_formula": "Cl6W", "surface": "bare monoclinic HfO₂(-111)", "series": ["Adsorption of compounds of W on bare monoclinic HfO₂(-111), changing the ligands", "Adsorption of WCl6 on bare oxides, changing the oxide", "Adsorption of WCl6 on monoclinic HfO₂(-111), changing how the surface is ended"], "definition": "The energy of the slab with one adsorbate, less those of the relaxed clean slab and the free adsorbate, so that a negative one means binding. It has no zero-point, thermal or spin–orbit term.", "method": "Plane-wave PAW DFT, with a dipole correction and Gaussian smearing of 0.01 eV, extrapolated to none. r²SCAN+rVV10 relaxed the slabs at a cutoff of 570 eV with the Γ point. rev-vdW-DF2, RPBE-D3, HSE06-D3 and ωB97M-V are self-consistent single points on those structures, at 510 eV (570 for ωB97M-V). D3 is the dftd3 library's, with zero damping for RPBE and Becke–Johnson damping for HSE06. The free adsorbate is in a box, at Γ. The DFT code's cutoffs are the middle of a smooth edge, and its single points have its search for lower electronic states. The slab's runs have no spin, and that with the adsorbate was tested for a magnetic state.", "slab": "The slab was cut from the bulk crystal, with 3 trilayers, of which the lowest is held. Its back is bare and relaxed. Its cell has 72 O and 36 Hf, and one adsorbate on one side, which is 0.76 per nm².", "search": "The learned potential PET-MAD with D3 and another learned potential proposed poses from 240 starts and 48 further moves. DFT took a few steps in 15 trials, and went on to relax 4. The search was for the whole molecule, and didn't look for its reactions, whose products may lie much lower. Starts were put in contact, so a barrier may lie between the gas and a structure here.", "known_errors": "Against 25 measured energies of small molecules on bare MgO, TiO₂ and ZnO, r²SCAN+rVV10 passed our check. It missed them by 0.12 eV on average (20% of their mean), always binding too strongly, and changes between like cases by 0.08 eV (23%). The other methods' errors in the energies were 9% in rev-vdW-DF2, 17% in RPBE-D3, 24% in HSE06-D3 and 19% in ωB97M-V. None of those adsorbates had Cl or W, so this case counts as unchecked. In 76 adsorptions of molecules on silicon and, less often, its oxide and nitride, mostly weak ones, the mean differences from our values corrected to CCSD(T) were 8% (0.05 eV) for r²SCAN+rVV10, 10% for rev-vdW-DF2, 12% for ωB97M-V, 15% for RPBE-D3 and 17% for HSE06-D3. In 70 random cases, two searches that were at least as thorough as this one differed by over 0.05 eV in five (by up to 1.2 eV, or about 50%), and in a sixth only one of them found a minimum with the molecule whole. So a lower structure is missed in a few per cent or more. In 25 cases, 1.3 to 2 times the area moved the energy by 0.02 eV on average (1%), and 0.19 at most. In 27 cases on nine crystalline faces, a slab half as thick again moved it by 0.01 eV on average (1%) and 0.08 at most, but on rutile TiO₂(110) the thickness moved it by up to 0.3 eV (12%).", "adsorption_energy_eV": {"r²SCAN+rVV10": -1.71, "rev-vdW-DF2": -1.24, "RPBE-D3": -0.94, "HSE06-D3": -2.12, "ωB97M-V": -2.04}, "agreement": "The 5 functionals agree on the sign. They span 1.18 eV, or 69% of r²SCAN+rVV10's value.", "lower_product_from_another_start": {"about": "So in r²SCAN+rVV10 the whole adsorbate is at best metastable. The barrier to this wasn't calculated and may be high, and other products may lie lower.", "binding": "It is split into Cl5W (bonded to the surface's Hf and O) and Cl (bonded to the surface's Hf). Within the adsorbate 1 W–Cl bond opened. Within the slab 1 Hf–O bond opened.", "energy_from_the_same_zero_eV": {"r²SCAN+rVV10": -3.5, "rev-vdW-DF2": -2.95, "RPBE-D3": -2.88, "HSE06-D3": -3.89, "ωB97M-V": -3.87}}, "in_r²SCAN+rVV10": {"geometry": {"about": "A bond here is a distance within 0.4 Å of the sum of two covalent radii, or 0.3 Å with H.", "binding": "Its W is bonded to 1 O of the surface; 3 of its Cl are each bonded to 1 Hf of the surface. Within the slab 1 Hf–O bond opened.", "bonds_to_the_surface": {"adsorbate W (which had bonds to 6 Cl) to surface O (which had bonds to 3 Hf)": {"ang": [1.85], "bond_index_ICOBI": [1.12]}, "adsorbate Cl (which had bonds to 1 W) to surface Hf (which had bonds to 6 O)": {"ang": [2.56, 2.61, 2.71], "bond_index_ICOBI": [0.52, 0.44, 0.33]}}, "height_of_its_lowest_Cl_over_the_outermost_O_ang": 1.25, "its_most_changed_bonds_free_and_adsorbed_ang": {"W–Cl": [[2.291, 2.624], [2.291, 2.515], [2.291, 2.504], [2.291, 2.339]]}, "largest_move_in_the_slab_but_for_H_ang": {"O": 0.79}, "shortest_distance_to_its_periodic_images_ang": 7.53}, "parts_of_the_energy_eV": {"straining_the_slab": 2.63, "straining_the_adsorbate": 3.48, "joining_the_two_in_those_shapes": -7.82}, "rVV10's_term_within_the_whole_eV": -0.73, "bader_charges_e": {"net_on_the_adsorbate's_atoms": -0.33, "at_its_closest_bonds_before_and_after": {"adsorbate W (which had bonds to 6 Cl)": [2.55, 2.58], "surface O (which had bonds to 3 Hf)": [-1.39, -1.16], "adsorbate Cl (which had bonds to 1 W)": [-0.42, -0.58], "surface Hf (which had bonds to 6 O)": [2.69, 2.69]}}, "dipole_of_the_free_adsorbate_debye": 0.0, "shift_of_the_vacuum_level_on_adsorption_eV": 0.47, "other_relaxed_structures": [{"binding": "3 of its Cl are each bonded to 1 Hf of the surface.", "closest_bonds": ["adsorbate Cl (which had bonds to 1 W) to surface Hf (which had bonds to 6 O), 2.89 Å", "adsorbate Cl (which had bonds to 1 W) to surface Hf (which had bonds to 6 O), 3.08 Å"], "energy_from_the_same_zero_eV": -0.93}], "structure": {"about": "In Å, from the slab's nearest atom, with z along the outward normal.", "cell_ang": [[11.87, 0.0, 0.0], [-4.945, 11.033, 0.0], [0.0, 0.0, 30.0]], "adsorbate": ["W -0.05 -0.04 1.85", "Cl 1.95 0.46 2.81", "Cl -2.44 0.76 1.13", "Cl -1.37 -1.82 2.36", "Cl 1.40 -2.02 1.39", "Cl -0.92 0.85 3.83", "Cl 0.11 2.43 1.39"], "nearest_atoms_of_the_slab": ["O 0.00 0.00 0.00", "Hf -2.04 0.82 -1.40", "Hf 1.26 2.49 -0.95", "Hf 0.62 -1.81 -1.19", "O 0.06 4.34 -0.67", "O -3.96 0.28 -1.40", "O 1.81 -3.48 -1.20", "O 2.57 -1.08 -1.30", "O -0.65 -3.30 -0.58", "O 2.71 1.45 -0.12", "O -3.10 2.62 -1.35", "O -3.57 -2.15 -0.13", "O -0.64 2.22 -2.04", "O -1.37 -1.09 -1.94", "O 2.48 4.05 -1.07", "Hf -5.12 2.05 -1.33", "Hf 3.71 -2.84 -1.60"]}}, "orbital_levels_from_the_vacuum_eV": {"about": "A thin slab's edges differ from a thick crystal's, and may be those of either face. An empty level within 1.2 eV of the vacuum is left out.", "r²SCAN+rVV10": {"clean_slab_over_the_whole_zone": {"highest_filled": -6.84, "lowest_empty": -2.36}, "free_adsorbate": {"highest_filled": -8.13, "lowest_empty": -5.73}, "clean_slab_on_the_mesh": {"highest_filled": -6.86, "lowest_empty": -2.3}, "with_the_adsorbate_on_the_mesh": {"highest_filled": -7.34, "lowest_empty": -5.4, "shares_of_those_on_the_adsorbate": [0.0, 0.86]}}, "HSE06": {"clean_slab_over_the_whole_zone": {"highest_filled": -7.52, "lowest_empty": -1.91}, "free_adsorbate": {"highest_filled": -8.75, "lowest_empty": -5.55}, "with_the_adsorbate_on_the_mesh": {"highest_filled": -8.04, "lowest_empty": -5.12, "shares_of_those_on_the_adsorbate": [0.0, 0.87]}}}, "runs_below": "They are those on the slab with its adsorbate, and any that ran out of memory. The references' had like inputs, and are left out with their warnings. The first steps were stopped after six on purpose, which the DFT code can call a failure.", "run_times": ["relaxations with a learned potential, and not DFT (115 atoms): 48 s on one shared H100.", "search for poses with the learned potential PET-MAD-S 1.6.0 and D3 (115 atoms): 1,147 s on 16 vCPUs (AMD EPYC).", "r²SCAN+rVV10 first steps from several poses in the DFT code, 4 runs (115 atoms): 292 to 1,108 s each on 8 vCPUs (AMD EPYC, Intel Xeon).", "r²SCAN+rVV10 relaxation (115 atoms): 267 s on 8 vCPUs (Intel Xeon).", "r²SCAN+rVV10 single point, 3 runs (115 atoms): 295 to 1,036 s each on 8 vCPUs (AMD EPYC, Intel Xeon).", "rev-vdW-DF2 and RPBE single points, 2 runs (115 atoms): 54 to 113 s each on 8 vCPUs (AMD EPYC, Intel Xeon).", "HSE06 single point, 2 runs (115 atoms): 881 to 2,182 s each on 8 vCPUs (Intel Xeon).", "run in the DFT code that needed more memory, 2 runs: 1,910 to 1,927 s each on 8 vCPUs (Intel Xeon).", "ωB97M-V single point, 2 runs (115 atoms): 1,484 to 2,521 s each on 16 vCPUs (AMD EPYC, Intel Xeon)."]}